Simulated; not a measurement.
{"formula": "Nb2InC", "space_group": "P6_3/mmc", "property": "electron–phonon coupling and superconductivity", "method": {"name": "Harmonic phonons and their coupling to the electrons by linear response in r²SCAN, without spin–orbit coupling, and then the isotropic Eliashberg equations, with an assumed μ* of 0.13, the conventional value (arXiv:cond-mat/9604124), which we take at the phonons' root mean square energy", "program": "dft", "known_error": "In our tests on 39 superconductors it gave 0.3 to 5.5 times the measured transition temperature, and typically 1.3 times, on 20 its λ was typically 1.5 times the value inferred from experiment, and a few metals that hardly superconduct, or don't, got transitions of up to 12 K."}, "notes": ["The mesh of phonons stands for a supercell 13 Å wide. The electrons' smearing of 0.4 eV, with which the phonons were calculated, can hide a weak charge-density wave. For the sums over the Fermi surface, the phonons and their coupling were interpolated onto a much denser mesh.", "A transition temperature of zero means that none was found down to 0.1 K.", "Our own script gets the gap at 0 K, which is Δ and not 2Δ, from the isotropic transition by Mitrović's fit, the coherence length from that gap, and the penetration depth from λ and the plasma energy, as means over directions for a crystal without defects."], "caution": "Some of these results are doubtful; see the notes after them.", "values": {"electron_phonon_coupling_lambda": 0.39, "lambda_by_the_element_that_moves": {"Nb": 0.25, "In": 0.09, "C": 0.05}, "three_lowest_branches_share_of_lambda_percent": 10, "most_strongly_coupled_share_of_the_zone_that_gives_half_of_lambda_percent": 42, "superconducting_temperature_K": 0.33, "superconducting_temperature_at_other_mu_star_K": {"0.10": 0.82, "0.16": 0}, "superconducting_temperature_anisotropic_K": 0.37, "superconducting_temperature_by_mcmillans_formula_K": 0.37, "superconducting_temperature_by_allen_and_dynes_formula_K": 0.38, "superconducting_gap_meV": 0.05, "london_penetration_depth_nm": 55, "coherence_length_nm": 1500, "sommerfeld_coefficient_with_phonon_enhancement_mJ_per_K2_per_mol_of_formula_units": 5.7, "states_of_both_spins_at_fermi_level_per_eV_per_atom": 0.43, "plasma_energy_eV": 4.2, "root_mean_square_fermi_speed_1e6_m_per_s": 0.5, "coupling_weighted_logarithmic_mean_phonon_energy_meV": 24, "coupling_weighted_root_mean_square_phonon_energy_meV": 33, "lambda_times_mean_square_phonon_energy_meV2": 430, "phonon_energy_below_which_half_of_lambda_lies_meV": 22, "highest_phonon_energy_meV": 77}, "measured": ["Measured: Sommerfeld coefficient 3.15 mJ/(K²·mol of atoms) (polycrystal, low-temperature heat capacity).", "Measured: superconducting temperature 7.5 K."], "structure": {"cell": {"a": 3.179, "c": 14.454}, "sites": [["Nb", "4f", "1/3", "2/3", 0.5826], ["In", "2c", "1/3", "2/3", 0.25], ["C", "2a", 0, 0, 0]], "relaxed_in": "r²SCAN", "starting_structure": "a calculated one from the Materials Project"}, "ground_state": {"method": "r²SCAN", "program": "dft", "energy_above_hull_meV_per_atom": 0, "magnetic_order": "none"}, "notes_on_the_results": {"notes": ["The anisotropic transition temperature is from equations that let the gap vary over the Fermi surface, and follow the density of states away from the Fermi level. At a quarter of that temperature, the middle 90% of the states at the Fermi level have gaps of 0.042 to 0.069 meV, a spread of 49% of their mean. With a transition under 1 K, that spread is unsure, and isn't among the values.", "With an eighth of the points on the mesh for the Fermi surface, λ comes out within 1%, and the transition within 0.1 K. The full mesh's density of states is within 3% of the converged one. The phonons' own mesh wasn't refined. At q = (0, 0, 0.5) and q = (0.5, 0, 0.5) in the reciprocal axes of the cell that is given, where a distortion would double the primitive cell, the phonons are merely interpolated, so an instability there could be missed."]}, "run_times": {"this_property": ["r²SCAN single point, 2 runs (8 atoms): 5 s (98 k-points) and 15 s (1,024 k-points) on 4 vCPUs (AMD EPYC).", "r²SCAN relaxation (8 atoms, 432 k-points, 6 steps): 16 s on 4 vCPUs (AMD EPYC).", "r²SCAN relaxation (8 atoms, 1,024 k-points, 4 steps): 7 s on 16 vCPUs (AMD EPYC).", "r²SCAN DFPT electron–phonon coupling with its ground state, Boltzmann resistivity and Eliashberg equations (8 atoms, 432 k-points, 16-point q-mesh, 8,192-point fine k- and q-mesh): 10 min on 60 vCPUs (Intel Xeon).", "Together these used 10 vCPU-hours."]}}